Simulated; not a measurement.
{"property": "capture of carriers at a defect's level", "host": "Hf₀.₅Zr₀.₅O₂ in hafnia's polar orthorhombic form, with Hf and Zr in alternate (001) planes", "formula": "HfZrO4", "space_group": "Pc", "defect": "N on a site of O next to Si on a site of Hf", "symbol": "N_O–Si_Hf", "level": "(+1/0)", "lies_on": "site 2 of O's 4 kinds (2 Hf and 1 Zr at a mean 2.11 Å in the crystal)", "method": "Every value is calculated by DFT, and not measured, in our plane-wave PAW DFT code. Each is under its method's name: the screened hybrid HSE06; DD-r²SCAN, which is r²SCAN with a share of 1/ε∞ = 0.205 of unscreened exact exchange; the middle-range hybrid HISS; or plain r²SCAN, whose gap is too narrow. The cell has 144 sites, on r²SCAN's lattice, with one mean-value k-point and smooth cutoffs centred on 510 eV (HSE06 and HISS) and 540 eV (DD-r²SCAN and r²SCAN). Each charge's start came from a search of many sites, shapes and spins in r²SCAN and HSE06, on an earlier build. HSE06 relaxed those starts. To find two states that a downhill path joins, one charge's structure is then given the other charge and relaxed. Each method relaxed both states at those spins, and followed each along the line through the minima, with closed shells kept unpolarised. Lower electronic states were searched for at both minima's structures, and not at the other points. The points take a looser SCF tolerance than the default, which moved a test's energy by under 0.2 meV. Where the carrier leaves its orbital on the defect, the difference of the two curves is extended as a straight line. Levels have Kumagai and Oba's correction (Phys. Rev. B 89, 195205), and count from that method's own band edges. The ions beyond the cell are added, as a second vibration that a point charge displaces, to the relaxation energies, Huang–Rhys factors, light, barriers and cross-sections. Cross-sections follow Alkauskas, Yan and Van de Walle (Phys. Rev. B 90, 075202), on each method's anharmonic curves. All take HSE06's electron–phonon coupling with the bands within 26 meV of the edge, uncorrected for the cell's charge, and a point charge's Sommerfeld factor at HSE06's harmonic mean mass. That analysis is by our own code. There is no spin–orbit coupling, dispersion term, vibrational entropy or narrowing of the gap by vibrations.", "lab_check": {"result": "This kind missed most of the marks that were set before it was compared with measurements. Only its levels passed. The figures are HSE06's, mostly for Si, Ge and GaN, and no gate oxide or silicon nitride was checked.", "levels": "Passed in HSE06 and DD-r²SCAN, and missed in the other two. 55 of 57 were found, and missed by 0.13 eV on average (10% of the gap), and by up to 0.67. DD-r²SCAN's missed by 0.13, HISS's by 0.18 and r²SCAN's by 0.28. Differences within a host missed by 0.14 eV, which is 90% of their mean size, though those over 0.2 eV had the right sign in 93% of pairs. The only three in oxides (Ga₂O₃ and ZnO) were all about 0.4 eV too shallow (34 to 71% of their depth). HSE06's gaps of GaN and AlN are 8% too narrow, and the other hybrids' 5 to 16% too wide. Oxides' gaps may be further off.", "relaxation_energies": "Missed. 20 were too large by 0.17 eV on average (53% of the measured mean), as an offset and not a factor, and the other hybrids' were larger still. In GaN about 0.07 eV of that comes from how the measured ones are defined. Changes within a host were good to 28%, and those over 0.1 eV had the right sign in 96% of pairs. Ten phonon energies were 37% too low, largely as they leave out the ions beyond the cell.", "light": "Missed. All 16 energies were too low, by 0.45 eV on average (17%; DD-r²SCAN's missed by 12% and HISS's by 11%) and by up to 1.3 in ZnO, though changes over 0.2 eV within a host all had the right sign. Ten widths in GaN were within 11% on average, but their order was unreliable.", "cross_sections": "Missed badly. 30 of 44 got a value. The 16 that release under three times their relaxation energy were off by a median factor of 10, and by up to 10⁵. The other 14 were off by a median factor of about 6,000, and by up to 10¹⁰ or more, nearly all too low, as were all 7 at attractive centres.", "barriers": "Missed. The cross-sections' own had a value for only 11, which missed by 0.02 eV on average, or as much as their size. Of the 16 classical barriers on the curves, 8 were under 0.1 eV, and the rest were 0.12 to 2.3 eV. So a high barrier or a small cross-section here doesn't show that the real capture is slow."}, "known_error": "A random sample, of 69 levels of 25 defects, was repeated in HSE06 in a cell about twice as large, at one k-point. In gaps over 2 eV the levels moved by 0.3% of the gap on average, the relaxation energies by 1.5% of their mean and the barriers by 5% of theirs. In narrower gaps those were 1.3%, 7% and 27%, the last mostly in a few cases. Cross-sections typically moved under twofold, but at worst by over 10⁵ (in Ge). By the later, fuller set of those repeats, about one in nine distances between the minima, and one in seven Huang–Rhys factors, moved by 10% or more. Searching 26 crossings in all coordinates changed their barriers by about 20% of their mean, and lowered 5 by over 0.1 eV. In a small cell, VASP's HSE06 repeated 172 sums of the two relaxation energies to 0.3% of their mean in the wider gaps, and to 0.5% in the narrower. In one more it ended in another electronic state, and was 55% higher. A barrier that rests on an extended curve is rough. Searching 61 defects again, with three times the random moves, found a lower state at 7 of their 183 stable charges (4%).", "definitions": "Q is the mass-weighted distance along the straight line from the higher charge's minimum (x = 0) to the lower's (x = 1). A charge's relaxation energy is its energy at the other's structure above its own minimum. Its phonon energy is from the cell's curvature along Q about that minimum, and its Huang–Rhys factor counts the phonons in its relaxation. A barrier on the curves is the least classical energy at which the two states meet, with the carrier at its band's edge. Tunnelling or a crossing off the line can make a real activation energy far lower, and a repulsive centre's field adds to it. Marcus's is (released − λ)²/4λ, for the mean relaxation energy λ, where the two are within twofold. A capture is inverted if it releases more than the final charge's relaxation energy. Light's energies are vertical ones, between the level and that band's edge. They're given where they lie in the gap and both charges keep the carrier on the defect, and don't show that it glows. A width is at half height, for a Gaussian. It takes one vibration along the line for all those in the cell, and so is narrower than they would give wherever soft and stiff ones both take part. A cross-section is for direct capture by many phonons alone, into one final structure, and is the coefficient over √(3kT/m), with the density-of-states mass. It leaves out capture through excited or hydrogen-like states, other vibrations, Auger capture and light, so a real one can be far larger. The carrier is taken to be in its band, though many oxides trap holes by themselves. A host's atom between the sites, with an empty site beside it, has sometimes just swung aside by about 1 Å, with its bonds whole. A small v is a vacancy.", "notes_with_values_in_HSE06_unless_they_name_another_method": ["In this host HSE06 traps a hole with no defect, about 0.35 eV from its band's edge. So a defect binds one only by as much as its level is deeper than that.", "Some of these results are doubtful; see the notes after them."], "band_gap_eV": {"HSE06": 5.62, "DD-r²SCAN": 6.33, "HISS": 6.49, "r²SCAN": 4.47}, "level_above_valence_band_eV": {"HSE06": 2.25, "DD-r²SCAN": 2.4, "HISS": 2.73, "r²SCAN": 1.25}, "distance_between_the_minima_u½Å": {"HSE06": 5.11, "DD-r²SCAN": 5.06, "HISS": 5.43, "r²SCAN": 4.76}, "longest_move_of_an_atom_Å": {"HSE06": 0.74, "DD-r²SCAN": 0.73, "HISS": 0.8, "r²SCAN": 0.68}, "part_of_each_relaxation_energy_from_ions_beyond_the_cell_eV": 0.29, "states": [{"charge": 1, "net_spin_μB": 0, "structure_in_HSE06": "One N lies 0.42 Å from a 3-fold site of O, with 1 O at 1.56 Å, 1 Si at 1.84 Å, 1 Hf at 2.25 Å and 1 Zr at 2.37 Å. One Si lies 0.67 Å from a 7-fold site of Hf, with 4 O at 1.67 to 1.73 Å and 1 N at 1.84 Å. Those two atoms are 1.84 Å apart. Of the host's other atoms, these have drawn apart: Hf–O from 2.14 to 3.10 Å.", "relaxation_energy_eV": {"HSE06": 2.45, "DD-r²SCAN": 2.47, "HISS": 2.98, "r²SCAN": 1.82}, "phonon_energy_meV": {"HSE06": 46, "DD-r²SCAN": 46, "HISS": 54, "r²SCAN": 42}, "Huang_Rhys_factor": {"HSE06": 51.0, "DD-r²SCAN": 51.0, "HISS": 53.0, "r²SCAN": 40.0}}, {"charge": 0, "net_spin_μB": 1, "structure_in_HSE06": "One N lies 0.35 Å from a 3-fold site of O, with 1 Si at 1.82 Å, 1 Hf at 2.25 Å, 1 Zr at 2.32 Å and 6 O at 2.40 to 2.91 Å. One Si lies 0.60 Å from a 7-fold site of Hf, with 4 O at 1.68 to 1.99 Å and 1 N at 1.82 Å. Those two atoms are 1.82 Å apart.", "relaxation_is_a_rough_one_from_an_extended_curve_in": "HSE06, DD-r²SCAN, HISS and r²SCAN", "relaxation_energy_eV": {"HSE06": 3.74, "DD-r²SCAN": 3.98, "HISS": 4.32, "r²SCAN": 3.48}, "phonon_energy_meV": {"HSE06": 42, "DD-r²SCAN": 43, "HISS": 44, "r²SCAN": 42}, "Huang_Rhys_factor": {"HSE06": 86.0, "DD-r²SCAN": 89.0, "HISS": 94.0, "r²SCAN": 80.0}}], "electron_capture": {"reaction": "N_O–Si_Hf(+1) + e⁻ → N_O–Si_Hf(0)", "centre": "attractive", "energy_released_eV": {"HSE06": 3.37, "DD-r²SCAN": 3.93, "HISS": 3.76, "r²SCAN": 3.21}, "barrier_rests_on_an_extended_curve_in": "HSE06, DD-r²SCAN, HISS and r²SCAN", "barrier_on_the_curves_eV": {"HSE06": 0.02, "DD-r²SCAN": 0.0, "HISS": 0.04, "r²SCAN": 0.01}, "Marcus's_barrier_eV": {"HSE06": 0.01, "DD-r²SCAN": 0.04, "HISS": 0.0, "r²SCAN": 0.03}, "no_cross_section": "No usable electron–phonon coupling was obtained."}, "hole_capture": {"reaction": "N_O–Si_Hf(0) + h⁺ → N_O–Si_Hf(+1)", "centre": "neutral", "energy_released_eV": {"HSE06": 2.25, "DD-r²SCAN": 2.4, "HISS": 2.73, "r²SCAN": 1.25}, "barrier_on_the_curves_eV": {"HSE06": 0.01, "DD-r²SCAN": 0.0, "HISS": 0.02}, "Marcus's_barrier_eV": {"HSE06": 0.06, "DD-r²SCAN": 0.05, "HISS": 0.06, "r²SCAN": 0.18}, "no_cross_section": "No usable electron–phonon coupling was obtained."}, "agreement_between_methods": {"the_level_lies": {"in the gap's lower half": "HSE06, DD-r²SCAN, HISS and r²SCAN"}, "the_lower_barrier_on_the_curves_is": {"neither, within 0.05 eV or both too high": "HSE06, DD-r²SCAN and HISS", "the electron's": "r²SCAN"}, "the_electron's_capture_is": {"not inverted": "HSE06, DD-r²SCAN, HISS and r²SCAN"}, "the_hole's_capture_is": {"not inverted": "HSE06, DD-r²SCAN, HISS and r²SCAN"}, "range_of_λ_among_the_hybrids_as_percent_of_its_mean": 17}, "atoms_in_HSE06": {"orbital_that_takes_the_carrier": "By Löwdin's projections at x = 0.43 and one k-point, which can make like atoms differ, it has 52% on N1 (mostly p) and 27% on O1 (mostly p), and 2% on the half of the atoms that is furthest from the defect.", "bonds_and_near_distances_that_change_most_Å_from_+1_to_0": ["Hf2–O1 3.100 → 2.184", "O1–N1 1.561 → 2.397", "O4–Si1 1.733 → 1.992", "Zr2–O8 3.007 → 3.151", "Hf2–O9 2.209 → 2.329", "Hf2–O7 2.009 → 2.115"], "columns": "atom | place at x = 0, in Å from the defect's middle | move to x = 1, in Å | moments at x = 0 and 1, in μB | Bader charges likewise", "nearest_atoms": ["N1 | 0.55 0.46 -0.58 | 0.13 -0.10 0.02 | 0.00 0.73 | -1.19 -1.46", "Si1 | -0.55 -0.46 0.58 | -0.18 0.27 -0.12 | 0.00 0.02 | 3.28 3.23", "O1 | -0.99 0.69 -0.65 | -0.64 0.30 0.23 | 0.00 0.07 | -1.08 -1.51", "O2 | -0.32 0.45 1.96 | -0.04 0.06 -0.02 | 0.00 0.00 | -1.53 -1.53", "O3 | -1.92 -1.38 1.04 | -0.08 0.10 0.00 | 0.00 0.00 | -1.53 -1.51", "O4 | 0.49 -1.71 1.18 | -0.07 0.04 -0.05 | 0.00 0.02 | -1.51 -1.44", "Hf1 | 1.81 2.24 -0.02 | 0.01 -0.03 0.01 | 0.00 0.02 | 2.75 2.75", "Zr1 | 1.41 -0.56 -2.54 | 0.01 -0.02 -0.01 | 0.00 0.01 | 2.73 2.72", "O5 | 0.36 -2.07 -1.38 | 0.06 -0.07 -0.07 | 0.00 0.01 | -1.35 -1.34", "Zr2 | 1.60 -0.46 2.61 | -0.06 -0.04 -0.07 | 0.00 0.01 | 2.74 2.74", "O6 | -2.88 1.21 1.73 | -0.10 0.07 0.17 | 0.00 0.00 | -1.37 -1.36", "Zr3 | -3.77 -0.44 2.52 | -0.02 -0.01 0.00 | 0.00 0.00 | 2.75 2.73", "Hf2 | -3.58 2.24 0.05 | 0.15 -0.11 -0.03 | 0.00 0.01 | 2.76 2.78", "O7 | -4.87 3.23 1.24 | 0.04 -0.04 -0.04 | 0.00 0.00 | -1.37 -1.38", "O8 | 3.53 1.15 4.27 | 0.02 0.02 0.04 | 0.00 0.00 | -1.38 -1.38", "O9 | -5.06 3.19 -1.29 | 0.03 -0.01 -0.03 | 0.00 0.00 | -1.39 -1.39"]}, "curves_in_HSE06": {"columns": "x | Q in u½Å | the cell's energy in eV above its own minimum, of N_O–Si_Hf(+1) | of N_O–Si_Hf(0). Brackets mark a point that the curve leaves out, as one charge's electrons are changing their state there or before it, and a dash one that wasn't obtained.", "points": ["-0.48 | -2.46 | 2.659 | –", "-0.38 | -1.95 | 1.450 | –", "-0.27 | -1.39 | 0.641 | –", "-0.17 | -0.87 | 0.222 | (3.467)", "0.00 | 0.00 | 0.000 | (3.193)", "0.14 | 0.73 | 0.107 | 2.636", "0.29 | 1.46 | 0.363 | 1.890", "0.43 | 2.19 | 0.699 | 1.235", "0.57 | 2.92 | 1.067 | 0.724", "0.71 | 3.65 | 1.437 | 0.344", "0.86 | 4.38 | 1.797 | 0.095", "1.00 | 5.11 | 2.169 | 0.000", "1.18 | 6.03 | 2.758 | 0.199", "1.30 | 6.66 | 3.374 | 0.650", "1.42 | 7.26 | 4.285 | 1.460", "1.53 | 7.80 | 5.555 | 2.672"]}, "host_crystal": {"primitive_cell_Å": ["0.0000 5.0511 0.0000", "-0.0077 0.0000 5.0781", "5.2654 0.0000 -0.0080"], "supercell_matrix": [[-2, 1, -1], [1, -2, -1], [-1, -2, 1]], "nearest_image_Å": 12.5, "means_over_directions_in_r²SCAN": {"optical_permittivity": 4.88, "static_permittivity": 23.6, "mean_longitudinal_optical_phonon_meV": 83}, "masses_of_one_band_and_valley_in_HSE06": {"electron": {"density_of_states": 1.8, "harmonic_mean": 1.8}, "hole": {"density_of_states": 2.5, "harmonic_mean": 1.7}}}, "notes_on_the_results": {"notes_with_values_in_HSE06_unless_they_name_another_method": ["This N_O–Si_Hf(+1) lies 0.16 eV above the lowest that was found at that charge, which lies on site 3 of O's 4 kinds (2 Hf and 2 Zr at a mean 2.19 Å in the crystal). The level between the two charges' lowest states, which needs a change of site, is at 2.41 eV from the valence band's edge.", "N_O–Si_Hf(+1) is never the lowest charge (a negative U), by at least 0.22 eV: +2 and -1 are equal at 2.20 eV from the valence band's edge, though their lowest states and its own aren't all on one kind of site.", "At the other charge's structure N_O–Si_Hf(+1) has a lower electronic state than the one whose values are given: by 0.31 eV in HSE06 (net spin 2 μB), 0.48 eV in DD-r²SCAN (net spin 2 μB), 0.65 eV in HISS (net spin 2 μB) and 0.30 eV in r²SCAN (net spin 2 μB).", "N_O–Si_Hf(0) is never the lowest charge (a negative U), by at least 0.43 eV: +2 and -1 are equal at 2.20 eV from the valence band's edge, though their lowest states and its own aren't all on one kind of site.", "In HSE06, DD-r²SCAN, HISS and r²SCAN an atom moves by over 0.6 Å, so one straight vibration describes the change only roughly."]}, "run_times": ["HSE06 relaxation and search for lower electronic states in our DFT code, 4 runs (144 atoms): 31 to 53 s each on one H100.", "HSE06 in our DFT code: both charges' relaxations, the points of both curves, and the searches for lower electronic states (144 atoms): 304 s on one H100.", "HSE06 relaxation of the perfect supercell, and band edges in the primitive cell, in our DFT code (144 atoms): 24 s on one H200.", "HSE06 electron–phonon couplings with the band edges in our DFT code (144 atoms): 62 s on one H100.", "DD-r²SCAN in our DFT code: both charges' relaxations, the points of both curves, and the searches for lower electronic states (144 atoms): 386 s on one H100.", "DD-r²SCAN relaxation of the perfect supercell, and band edges in the primitive cell, in our DFT code (144 atoms): 24 s on one H200.", "HISS in our DFT code: both charges' relaxations, the points of both curves, and the searches for lower electronic states (144 atoms): 501 s on one H100.", "HISS relaxation of the perfect supercell, and band edges in the primitive cell, in our DFT code (144 atoms): 34 s on one H200.", "r²SCAN in our DFT code: both charges' relaxations, the points of both curves, and the searches for lower electronic states (144 atoms): 1,285 s on 32 vCPUs (AMD EPYC 9755).", "r²SCAN relaxation of the perfect supercell, and band edges in the primitive cell, in our DFT code (144 atoms): 17 s on 32 vCPUs (AMD EPYC)."]}